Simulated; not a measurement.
{"formula": "BaZrWN4", "space_group": "P2_1/m", "property": "effective masses", "method": {"name": "r²SCAN without spin–orbit coupling or phonons, as the bare bands' conductivity masses, averaged over each edge's carriers at 300 K", "program": "The DFT code and BoltzTraP2 26.3.1", "known_error": "In our tests against HSE06 with spin–orbit coupling, r²SCAN's mean masses were 8% off for the electrons of 12 semiconductors and 13% off for the holes of nine, which were mostly too light."}, "notes": ["A carrier's mass is the harmonic mean over directions.", "The distance to the next band is the least at one k-point, among the states within 0.1 eV of the edge.", "Coordinates of k are in the reciprocal axes of the conventional cell.", "The remaining notes are on the crystal's structure and ground state.", "The gap in r²SCAN is typically 20 to 30% too narrow, by our tests."], "structure": {"cell": {"a": 5.772, "b": 5.906, "c": 7.399, "beta": 108.72}, "sites": [["Ba", "2e", 0.2191, 0.25, 0.4386], ["Zr", "2e", 0.3191, 0.25, 0.9673], ["W", "2e", 0.7728, 0.25, 0.8462], ["N", "2e", 0.001, 0.25, 0.077], ["N", "2e", 0.9729, 0.25, 0.6933], ["N", "4f", 0.4559, 0.5122, 0.177]], "relaxed_in": "r²SCAN", "starting_structure": "a calculated one from the Alexandria database"}, "values": {"electron_mass_mₑ": 1.4, "electron_masses_by_direction_mₑ": {"along b": 0.78, "at 17° from c": 1.6, "at 17° from the normal to the bc plane": 3.5}, "electron_density_of_states_mass_mₑ": 2.3, "effective_density_of_conduction_states_at_300_K_per_cm3": 8.7e+19, "conduction_bottom_at": "near k = (0.31, 0, 0.02)", "distance_to_the_next_conduction_band_eV": 0.1, "hole_mass_mₑ": 1.6, "hole_masses_by_direction_mₑ": {"along b": 0.61, "at 20° from a": 6.1, "at 20° from the normal to the ab plane": 31}, "hole_density_of_states_mass_mₑ": 4.0, "effective_density_of_valence_states_at_300_K_per_cm3": 2e+20, "valence_top_at": "zone-boundary point k = (0.5, 0, 0)", "distance_to_the_next_valence_band_eV": 0.35}, "ground_state": {"method": "r²SCAN", "program": "dft", "energy_above_hull_meV_per_atom": 52, "magnetic_order": "none"}, "run_times": {"this_property": ["r²SCAN single point with band energies, 5 runs (14 atoms, 40 k-points): from 7 s (bands at 77 k-points) to 12 s (bands at 320 k-points) on 16 vCPUs (AMD EPYC), summing to 51 s.", "r²SCAN single point with band energies (14 atoms, 40 k-points, bands at 1 k-point): 8 s on 4 vCPUs (AMD EPYC).", "BoltzTraP2, band interpolation and Boltzmann transport (14 atoms, 4 bands, 562 irreducible k-points): 8 s on 4 vCPUs (AMD EPYC).", "Together these used 15 vCPU-minutes."]}}